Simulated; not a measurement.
{"material": "amorphous Sn₃₈In₃₆Ga₂₆ oxide", "nominal_atomic_percent": {"Ga": 9.67, "In": 13.38, "O": 62.83, "Sn": 14.13}, "how_its_cells_were_made": "The learned potential PET-MAD-S 1.6 cooled 6 melts of about 100 atoms (starting temperature 3600 to 4000 K) at 79 to 88 K/ps, with its pressure corrected to DFT's, to 45% of their starting temperature, and then to 300 K in a few ps. VASP, in r²SCAN+rVV10 without spin, then relaxed each glass's atoms and volume at 0 K. Springs kept the hot anions from pairing. So fast a quench leaves more disorder than a real glass has, and the composition may really crystallise or unmix.", "cell": "Number 2 of 6. One cell's values scatter about the glass's.", "atoms_in_the_cell": {"Ga": 9, "In": 13, "O": 61, "Sn": 14}, "structure": {"method": "A learned potential's quench, last relaxed in r²SCAN+rVV10 by our DFT code.", "cubic_cell_side_angstrom": 10.753, "positions_angstrom": {"Ga": [[8.25, 2.55, 4.75], [0.35, 0.82, 5.02], [8.9, 1.9, 10.21], [2.53, 2.14, 3.3], [5.63, 5.62, 2.37], [1.93, 9.5, 3.45], [5.39, 7.89, 10.52], [6.94, 10.65, 9.48], [2.32, 4.96, 7.06]], "In": [[5.34, 0.21, 6.79], [7.45, 8.39, 1.95], [4.57, 3.8, 5.25], [0.24, 5.11, 10.56], [2.46, 7.59, 9.92], [8.63, 3.92, 2.08], [3.44, 1.83, 8.44], [10.75, 7.34, 1.99], [7.76, 8.15, 7.45], [10.33, 9.2, 10.01], [7.72, 5.81, 4.83], [2.65, 6.29, 3.33], [9.69, 10.72, 2.14]], "O": [[0.78, 7.71, 6.38], [4.85, 4.12, 3.2], [2.06, 8.07, 2.34], [9.34, 8.68, 1.17], [5.08, 2.35, 7.02], [7.3, 1.97, 8.99], [9.4, 0.96, 4.25], [5.84, 9.63, 5.15], [10.01, 5.39, 1.54], [0.55, 10.46, 0.74], [0.6, 10.4, 6.31], [1.43, 9.08, 8.82], [2.52, 4.85, 5.0], [3.89, 7.97, 7.18], [2.9, 8.94, 4.94], [1.53, 3.51, 10.69], [10.52, 1.93, 9.21], [4.56, 0.13, 2.32], [5.87, 7.24, 1.44], [9.45, 7.87, 8.66], [0.41, 4.91, 6.48], [4.16, 5.06, 6.92], [8.42, 7.63, 3.82], [8.9, 2.85, 6.71], [7.06, 1.27, 5.63], [6.53, 4.57, 8.51], [3.42, 2.41, 1.68], [2.63, 5.69, 1.33], [0.58, 2.53, 5.63], [4.64, 6.7, 3.87], [4.22, 6.45, 9.76], [1.55, 0.57, 3.53], [5.9, 1.77, 0.68], [6.96, 10.04, 7.74], [1.23, 3.37, 2.98], [4.25, 3.38, 9.63], [5.39, 4.63, 0.78], [3.3, 0.17, 7.08], [2.72, 0.93, 10.23], [8.14, 3.52, 0.1], [8.85, 9.28, 5.95], [1.7, 6.08, 8.46], [7.36, 5.42, 2.83], [6.36, 9.55, 0.18], [7.31, 2.44, 3.09], [7.7, 10.27, 2.8], [3.83, 8.92, 10.72], [9.94, 1.94, 1.18], [5.12, 0.46, 9.21], [0.57, 7.22, 10.69], [8.71, 0.04, 10.14], [6.49, 7.46, 9.01], [10.02, 4.75, 8.76], [6.28, 6.93, 6.26], [0.0, 9.23, 3.57], [0.42, 6.37, 3.93], [2.0, 3.24, 7.79], [9.05, 6.6, 6.3], [9.26, 4.06, 4.19], [4.06, 1.95, 4.34], [6.77, 4.02, 5.52]], "Sn": [[6.98, 3.02, 7.27], [5.27, 6.21, 8.06], [10.56, 6.48, 7.74], [0.98, 1.58, 0.14], [6.22, 3.37, 10.22], [5.35, 2.05, 2.63], [4.71, 8.01, 5.35], [10.72, 3.13, 7.56], [7.75, 10.37, 4.77], [10.08, 7.96, 5.0], [2.1, 9.29, 6.93], [0.5, 4.32, 4.52], [3.4, 4.08, 0.56], [4.47, 0.04, 0.34]]}}, "density": {"method": "The volume that VASP's r²SCAN+rVV10 gave after the learned potential's quench.", "known_error": "It was 4% from the measured density (root mean square) in 45 oxide glasses and dense films.", "g_per_cm3": 6.36}, "thermal_conductivity": {"method": "Calculated by the harmonic theory of Allen and Feldman, in r²SCAN+rVV10 without spin, by our plane-wave PAW DFT code. That relaxed the cell's atoms again at its volume, to 0.003 eV/Å, and found its force constants by perturbation theory, at 500 eV and Γ. They were interpolated to 4×4×4 wavevectors, with the long-ranged forces of the Born charges. A mode's diffusivity sums its couplings to the others by the heat flux, and we gave that sum's delta function a Gaussian's standard deviation of 1.1 meV, which is four spacings of the lower half of the modes. The modes have Bose–Einstein statistics, and the structure is frozen at every temperature. Anharmonicity, the long free paths of sound waves, any electrons' heat and a film's interfaces are left out.", "known_error": "It usually reads low, and it failed its check on films. For about 55 bulk oxide glasses at room temperature, it gave a median 0.8 of the measured value, and 0.65 to 1.1 for eight in ten. About a quarter of those were measured as diffusivities, which we multiplied by our own heat capacities. For 19 oxide and nitride films the median was 0.8 too, but that range was 0.5 to 1.6, and it predicted the changes between one laboratory's films no better than assuming none. In–Zn and In–Ga–Zn oxides read 0.45 to 0.75, and no oxide of Hf or Zr could be checked. Other temperatures are nearly unchecked, and the cold values can be much lower still, as Si₃N₄'s was at 100 K.", "at_300_k_w_per_m_k": 0.763, "along_x_y_and_z_at_300_k_w_per_m_k": [0.812, 0.735, 0.742], "by_temperature_w_per_m_k": {"100 K": 0.418, "150 K": 0.553, "200 K": 0.649, "250 K": 0.716, "300 K": 0.763, "400 K": 0.821, "500 K": 0.853, "600 K": 0.872}}, "dielectric_response": {"method": "Perturbation theory in r²SCAN+rVV10 by our DFT code, on a shifted 2×2×2 mesh, with the ions' part from the harmonic modes at Γ. One soft mode can dominate that part in a cell.", "known_error": "These weren't themselves checked against measurements. In 356 oxide cells both constants were a median 2% above those of a method in VASP, whose static constant erred by about 25% against measured oxides. That one was 1.6 to 1.8 times too high for five of nine films with much La or Zr, and only 0.4 to 0.6 of the four highest measured constants, those of Nb₂O₅, SrTa₂O₆, LaLuO₃ and a bismuth borate.", "electronic_dielectric_constant": 4.16, "static_dielectric_constant": 16.0, "mean_born_charges_e": {"Ga": 3.01, "In": 3.33, "O": -2.07, "Sn": 3.99}}, "run_times": ["r²SCAN+rVV10 relaxation, perturbation theory with a field and Allen–Feldman sums in our DFT code (97 atoms): 689 s on 16 vCPUs (AMD EPYC)."]}